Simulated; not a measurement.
{"formula": "Mg6CrN5", "space_group": "P6_3/mcm", "property": "band gap", "method": {"name": "HSE06, without phonons or spin–orbit coupling", "program": "dft", "known_error": "In our tests on 44 magnetic insulators of 3d metals, HSE06 missed the measured gap, mostly an edge of absorption, by 0.7 eV on average, and was usually too wide."}, "notes": ["HSE06 can open a false gap in a magnetic chalcogenide, pnictide or intermetallic compound of V, Cr, Fe, Co or Ni that is really a metal, or make a real gap far too wide: in one of our tests three times the measured one.", "The remaining notes are on the crystal's structure and ground state.", "r²SCAN can choose the wrong magnetic order, or give one to a crystal that really has none."], "caution": "The crystal's structure or ground state is in some doubt; see the notes after the results.", "structure": {"cell": {"a": 5.609, "c": 10.882}, "sites": [["Mg", "12k", 0.4082, 0, 0.1155], ["Cr", "2a", 0, 0, 0.25], ["N", "4d", "1/3", "2/3", 0], ["N", "6g", 0.6886, 0, 0.25]], "relaxed_in": "r²SCAN", "starting_structure": "a guess, made by putting other elements into a known structure and scaling its cell"}, "values": {"band_gap_eV": 2.15, "gap_type": "indirect", "valence_top_at": "L", "conduction_bottom_at": "Γ", "least_direct_gap_eV": 2.25, "least_direct_gap_at": "Γ", "sizes_of_the_largest_moments_within_atomic_spheres_μB": {"Cr": 0.76}}, "ground_state": {"method": "r²SCAN", "program": "dft", "energy_above_hull_meV_per_atom": 127, "band_gap_eV": 1.0, "magnetic_order": "antiferromagnetic"}, "notes_on_the_results": {"notes": ["The remaining notes are on the crystal's structure and ground state.", "A distortion to a lower symmetry shifts atoms by up to 0.07 Å, which is averaged out in the structure that is given."]}, "run_times": {"this_property": ["HSE06 single point with band energies (24 atoms, 32 k-points, bands at 1 k-point, spin-polarised): 1.8 min on 16 vCPUs (AMD EPYC)."]}}